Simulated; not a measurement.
{"material": "amorphous P₁₃Te₇₆Se₁₁", "family": "selector and phase-change alloys", "design": {"base": "Te", "second": "Se", "second_percent": 11, "third": "P", "third_percent": 13, "fourth": null, "fourth_percent": 0}, "nominal_atomic_percent": {"P": 13.0, "Se": 11.0, "Te": 76.0}, "method": "One cell of this glass, which learned potentials quenched from the melt and DFT then relaxed. One cell's values scatter about the glass's. The melts were cooled under a load, which was chosen to bring six trial glasses near their measured densities. So fast a quench leaves more disorder than a real glass has, and the composition may really crystallise or unmix. VASP then calculated the cells in r²SCAN+rVV10 at one k-point, without spin. A cell counts as relaxed if no force is over 0.15 eV/Å. A learned potential proposes how the ions follow a strain or a field, and directions in which it slides are pinned. That can leave one cell's modulus a fifth too high. The moduli are Voigt's averages, an upper bound. Neighbours are counted within 0.4 Å of the sum of their covalent radii but not across four-membered rings, and their means are over the atoms. The mean bond length averages each kind of bond's median. The formation energy is from the elements' crystals and molecules, whose runs had their own cutoff and k-meshes, with no correction. The electrons' responses are plain r²SCAN's. The spectrum is of independent electrons on a finer mesh, with the empty bands raised by HSE06's shift. Tauc's line is fitted where α is 100,000 to 400,000 per cm. The index is at 1550 nm, from that spectrum alone. The index leaves out the defects' absorption, below the Tauc gap or under 0.25 eV in r²SCAN. A nearly gapless cell's index can be a fifth from the others'.", "check_against_measurements": {"summary": "Against measurements on chalcogenide films and glasses, this method's mean error, and its root-mean-square error in a change, were: density 3% low and 4% (32 cases, and 1 with no value); Young's modulus 14% low and 20% (32 cases); index 7% high and 11% (18 cases); dielectric constant κ 4% high and 24% (8 cases, and 2 with no value); Tauc gap 22% low and 29% (27 cases). Over amorphous materials of all sorts, they were 1% high and 2% for 50 bond lengths, and 1% high and 13% for 53 coordination numbers. Between like materials the Tauc gap did no better than predicting no change. There were too few cases to judge dielectric constant κ. No formation energy or thermal conductivity was compared.", "properties": {"density": {"bar": "met", "least_change_taken_as_resolved": "10%"}, "Young's modulus": {"bar": "missed, with an error in a change of 20%, against a bar of 13% and 44% for predicting no change", "least_change_taken_as_resolved": "22%"}, "refractive index": {"bar": "missed, with an error in a change of 11%, against a bar of 3.5% and 22% for predicting no change", "least_change_taken_as_resolved": "13%"}, "mean bond length": {"bar": "missed, with an error in a change of 2.7% among films, against a bar of 2% and 22% for predicting no change", "least_change_taken_as_resolved": "4%"}, "mean coordination number": {"bar": "missed, with an error in a change of 13% (15% among films), against a bar of 10% and 69% for predicting no change", "least_change_taken_as_resolved": "17%"}}, "failed": {"Tauc gap, between like materials": "an error in a change of 29%, against a bar of 9% and 24% for predicting no change"}}, "atoms_in_the_cell": {"P": 12, "Se": 11, "Te": 74}, "density_g_per_cm3": 5.384, "youngs_modulus_gpa": 20.439, "mean_coordination": 2.392, "mean_bond_length_angstrom": 2.716, "formation_energy_ev_per_atom": 0.126, "bulk_modulus_gpa": 17.489, "shear_modulus_gpa": 7.83, "failures": [], "structure_from_the_learned_potential": {"cubic_cell_side_angstrom": 14.78, "positions_angstrom": {"P": [[2.332, 10.717, 1.755], [11.857, 14.084, 0.5], [3.739, 8.789, 14.642], [2.931, 7.333, 8.787], [11.659, 12.035, 1.346], [6.515, 10.732, 13.636], [0.905, 6.815, 9.544], [5.186, 11.903, 0.202], [2.026, 10.179, 14.389], [12.21, 12.818, 3.412], [4.501, 10.204, 1.486], [9.764, 14.604, 1.008]], "Se": [[7.542, 9.513, 0.498], [8.555, 13.344, 14.421], [7.932, 6.599, 12.846], [1.693, 5.034, 10.761], [14.021, 11.452, 3.586], [9.678, 1.927, 0.32], [9.219, 14.208, 3.074], [2.478, 9.163, 7.501], [5.116, 9.129, 12.836], [3.163, 5.639, 7.316], [12.873, 0.061, 2.402]], "Te": [[10.547, 3.619, 6.906], [0.287, 13.521, 11.084], [11.686, 8.837, 11.526], [8.022, 1.043, 11.043], [10.371, 3.873, 10.55], [2.735, 1.694, 6.682], [7.035, 7.003, 3.238], [6.273, 5.877, 14.732], [13.111, 4.28, 10.335], [7.57, 10.02, 9.657], [13.668, 2.012, 8.679], [12.022, 6.707, 7.888], [0.829, 8.506, 11.427], [13.915, 11.459, 0.43], [5.393, 0.491, 9.572], [10.606, 11.578, 7.052], [13.476, 5.833, 13.516], [5.482, 0.397, 5.996], [6.409, 2.783, 2.574], [3.709, 5.157, 1.797], [3.707, 0.807, 12.255], [8.194, 11.704, 1.965], [13.418, 8.698, 0.269], [5.143, 11.967, 4.019], [11.277, 14.363, 7.55], [0.922, 2.316, 3.03], [4.962, 6.604, 5.221], [1.579, 1.074, 10.358], [9.603, 7.551, 9.946], [5.426, 14.709, 3.252], [13.424, 7.715, 3.24], [13.779, 10.197, 10.069], [2.749, 11.943, 5.415], [3.813, 10.995, 10.171], [9.974, 5.181, 13.496], [10.397, 11.01, 12.764], [6.71, 3.074, 5.687], [12.251, 3.689, 4.632], [11.067, 12.949, 10.883], [4.941, 3.788, 13.46], [6.308, 4.708, 10.664], [5.709, 11.612, 8.107], [1.479, 12.012, 9.087], [6.261, 8.368, 7.805], [10.191, 8.429, 6.58], [10.707, 8.861, 3.804], [9.291, 3.31, 2.626], [8.664, 5.343, 4.862], [1.662, 14.124, 4.135], [13.707, 14.417, 6.108], [13.68, 6.028, 5.667], [10.127, 6.173, 1.343], [14.495, 4.87, 2.693], [2.878, 6.391, 12.651], [12.736, 3.377, 14.53], [7.538, 5.928, 8.337], [10.873, 1.326, 11.576], [9.05, 1.35, 6.372], [0.652, 8.655, 5.709], [6.125, 1.598, 14.753], [2.169, 13.291, 1.358], [7.867, 9.788, 4.334], [4.666, 3.138, 9.048], [8.567, 13.379, 9.799], [1.977, 1.517, 14.474], [1.212, 5.714, 0.205], [3.154, 3.246, 4.31], [14.5, 1.969, 12.849], [2.942, 7.263, 3.448], [8.108, 12.216, 5.987], [10.581, 8.83, 0.436], [0.874, 3.758, 7.631], [3.191, 12.255, 13.45], [14.168, 11.514, 6.193]]}}, "structure_relaxed_by_dft": {"cubic_cell_side_angstrom": 14.88, "positions_angstrom": {"P": [[2.399, 10.79, 1.86], [11.881, 13.971, 0.531], [3.718, 8.86, 14.837], [3.043, 7.388, 8.84], [11.674, 11.907, 1.369], [6.446, 10.788, 13.646], [0.978, 6.946, 9.512], [5.174, 11.985, 0.137], [1.992, 10.26, 14.615], [12.179, 12.711, 3.44], [4.563, 10.304, 1.442], [9.822, 14.614, 1.019]], "Se": [[7.616, 9.64, 0.397], [8.583, 13.335, 14.531], [7.826, 6.644, 12.9], [1.599, 5.085, 10.702], [14.038, 11.44, 3.702], [9.793, 1.817, 0.246], [9.221, 14.337, 3.076], [2.598, 9.269, 7.646], [5.025, 9.127, 12.975], [3.249, 5.699, 7.337], [12.933, 14.695, 2.424]], "Te": [[10.734, 3.753, 6.755], [0.297, 13.774, 11.262], [11.752, 9.069, 11.735], [8.092, 1.166, 11.076], [10.561, 3.829, 10.448], [2.635, 1.703, 6.746], [7.001, 7.035, 3.132], [6.152, 5.817, 14.733], [13.311, 4.245, 10.482], [7.646, 10.114, 9.691], [13.819, 1.903, 8.788], [12.284, 7.103, 7.884], [0.888, 8.638, 11.4], [13.94, 11.399, 0.351], [5.346, 0.639, 9.858], [10.661, 11.721, 7.075], [13.664, 5.84, 13.272], [5.827, 0.449, 6.229], [6.55, 2.984, 2.397], [3.647, 5.107, 1.756], [3.696, 0.717, 12.405], [8.248, 11.74, 1.974], [13.595, 8.607, 0.247], [5.247, 12.133, 4.056], [11.244, 14.472, 7.598], [0.808, 2.297, 3.049], [4.93, 6.662, 5.174], [1.482, 1.279, 10.548], [9.786, 7.714, 10.059], [5.477, 14.837, 3.515], [13.697, 7.807, 3.138], [13.892, 10.383, 10.34], [2.966, 12.22, 5.705], [3.966, 11.296, 10.191], [9.896, 5.169, 13.449], [10.416, 11.25, 13.035], [6.719, 3.25, 5.759], [12.724, 3.724, 4.808], [10.99, 13.022, 10.949], [4.855, 3.602, 13.459], [6.312, 4.884, 10.67], [5.827, 11.7, 8.022], [1.568, 12.34, 9.251], [6.387, 8.424, 7.869], [10.246, 8.503, 6.529], [10.792, 8.839, 3.727], [9.399, 3.269, 2.511], [8.683, 5.358, 4.722], [1.666, 14.17, 4.249], [13.726, 14.444, 6.176], [14.153, 6.45, 5.857], [10.179, 6.098, 1.196], [14.585, 4.996, 2.595], [3.031, 6.127, 12.597], [12.68, 3.627, 14.563], [7.734, 6.03, 8.472], [10.967, 1.322, 11.583], [8.961, 1.571, 6.374], [0.986, 8.863, 5.637], [6.107, 1.506, 0.095], [2.166, 13.322, 1.477], [8.005, 9.719, 4.301], [4.667, 3.242, 9.055], [8.457, 13.49, 9.928], [1.898, 1.471, 14.827], [1.284, 5.598, 0.082], [3.038, 3.245, 4.362], [14.205, 1.339, 13.88], [2.888, 7.285, 3.407], [8.2, 12.27, 5.908], [10.721, 8.791, 0.398], [0.752, 3.632, 7.563], [3.106, 12.268, 13.533], [14.184, 11.648, 6.296]]}}, "run_times": ["melt and quench on a learned NEP in LAMMPS, and an anneal on PET-MAD-S 1.6, 6 runs (97 to 103 atoms): 612 to 913 s each on 4 vCPUs (Intel Xeon).", "r²SCAN+rVV10 relaxation in VASP, 6 runs (97 to 103 atoms): 1,241 to 5,869 s each on 16 vCPUs (AMD EPYC, Intel Xeon).", "a step, with no result, 4 runs: 120 to 146 s each on 16 vCPUs (AMD EPYC).", "r²SCAN+rVV10 elastic constants in VASP, 6 runs (97 to 103 atoms): 1,254 to 2,694 s each on 16 vCPUs (AMD EPYC, Intel Xeon).", "HSE06 levels in VASP, 4 runs (97 to 103 atoms): 192 to 396 s each on 16 vCPUs (AMD EPYC, Intel Xeon).", "r²SCAN optical spectrum in VASP, 4 runs (97 to 103 atoms): 498 to 1,045 s each on 16 vCPUs (AMD EPYC, Intel Xeon)."]}